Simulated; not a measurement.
{"formula": "RbBaInAs2", "space_group": "C2/m", "property": "Bader charges", "method": {"name": "r²SCAN+rVV10, with Bader's analysis of the density", "program": "our DFT code", "known_error": "In our tests on over 100 crystals, our DFT code's and VASP's mean charges of an element differed by 0.01 e in the median, and by about 0.3 e at most, in perchlorates, where our DFT code's match a calculation with all the electrons."}, "notes": ["A Bader charge is not an oxidation state: in a salt it's usually smaller, and in an alloy it also counts how the atoms share the space.", "Our own script averages the atoms' charges, and gives any maximum of the density on a bond between two like atoms of a non-metal or metalloid to those atoms."], "caution": "The crystal's structure or ground state is in some doubt; see the notes after the results.", "values": {"mean_charges_e": {"Rb": 0.73, "Ba": 1.28, "In": 0.65, "As": -1.33}, "mean_basin_volumes_Å3": {"Rb": 32.7, "Ba": 30.9, "In": 25.1, "As": 42.0}}, "structure": {"cell": {"a": 17.211, "b": 4.56, "c": 10.057, "beta": 117.77}, "sites": [["Rb", "4i", 0.0979, 0, 0.4339], ["Ba", "4i", 0.2364, 0, 0.1712], ["In", "4i", 0.4427, 0, 0.1016], ["As", "4i", 0.1186, 0, 0.8133], ["As", "4i", 0.3847, 0, 0.7986]], "relaxed_in": "r²SCAN+rVV10", "starting_structure": "a calculated one from the Alexandria database"}, "ground_state": {"method": "r²SCAN+rVV10", "program": "our DFT code", "energy_above_hull_meV_per_atom": 66, "magnetic_order": "none"}, "notes_on_the_results": {"notes": ["The remaining notes are on the crystal's structure and ground state.", "In r²SCAN+rVV10, a gap as narrow as this crystal's is often half the real one, or less."]}, "run_times": {"this_property": ["Our DFT code, r²SCAN+rVV10 single point with Bader charges (10 atoms, 120 k-points): 18 s on 16 vCPUs (Intel Xeon)."]}}